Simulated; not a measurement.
{"formula": "Ba3SnO", "space_group": "Imma", "property": "surface energy and work function", "of": {"face": "(0 1 1)", "terminations": ["half a plane of Ba, with O at 1.44 Å beneath it as cut", "half a plane of Ba, with Ba2Sn at 0.18 Å beneath it as cut"]}, "method": {"name": "r²SCAN+rVV10 on a slab", "program": "dft", "known_error": "In our r²SCAN tests, work functions were 0.2 eV too low on average and up to 0.7 (37 faces of 16 crystals), and five elements' mean surface energies within 21% of measurement; compounds' are untested."}, "notes": ["The surface stress is rough: in our test on one face of a metal, it went from 0.8 to 1.9 N/m with the mesh and the thickness.", "The cut leaves half of one plane on each side, and a face that ends in a whole plane can have very different values.", "The cut breaks 13.7 Ba–Sn (3.69 to 4.01 Å) and 5.9 Ba–O (2.72 Å) bonds per nm², for the two new faces together.", "The slab's two sides differ, so its energy and stress are their means, and any pair of numbers is in the order of the terminations.", "The slab is bare and stoichiometric. A learned potential (PET-OMat) chose its cut and starting positions, from which r²SCAN+rVV10 relaxed it, with its middle held. A reconstruction may have been missed, and no other thickness was tried.", "The values leave out spin–orbit coupling."], "caution": "The crystal's structure or ground state is in some doubt; see the notes after the results.", "structure": {"cell": {"a": 7.686, "b": 10.868, "c": 7.695}, "sites": [["Ba", "4e", 0, 0.25, 0.0211], ["Ba", "8g", 0.25, 0.5106, 0.25], ["Sn", "4e", 0, 0.25, 0.5002], ["O", "4a", 0, 0, 0]], "relaxed_in": "r²SCAN+rVV10", "starting_structure": "a guess, made by putting other elements into another crystal's structure, and relaxing or resizing it with learned potentials", "slab": {"atoms": 40, "thickness_A": 12.6, "surface_cell": {"a": 7.69, "b": 13.31, "gamma": 90.0}}}, "values": {"mean_surface_energy_J_per_m2": 0.82, "work_function_eV": [2.24, 2.73], "mean_tensile_surface_stress_averaged_over_directions_N_per_m": 0.2, "outer_atoms_move_out_from_slab_middle_A": [{"Ba": -0.3}, {"Ba": -0.16}]}, "ground_state": {"method": "r²SCAN+rVV10", "program": "dft", "energy_above_hull_meV_per_atom": 0, "magnetic_order": "none"}, "notes_on_the_results": {"notes": ["Another cut of this face gives 0.84 J/m², as the mean of its two sides.", "Another cut of this face gives 0.82 J/m².", "The remaining notes are on the crystal's structure and ground state.", "The crystal's relaxation began in space group Pnma with 20 atoms in the primitive cell, and ended within 0.03 Å of the higher symmetry of space group Imma.", "The ground state's bands, in r²SCAN+rVV10, touch or overlap only slightly, and that functional can close a real gap."]}, "run_times": {"this_property": ["The learned potential PET-OMat, first guess at the structure, which DFT may not use (10 atoms): 8 s on 4 vCPUs (AMD EPYC).", "The learned potential PET-OMat, screening and relaxations of candidate slabs, 3 runs (at most 112 atoms): from 42 s (1 face) to 5.3 min (12 faces) on 16 vCPUs, summing to 7.3 min.", "r²SCAN+rVV10 relaxation in a fixed cell, 6 runs (cell with vacuum): from 38 s (20 atoms, 25 k-points, 5 steps) to 4.3 min (60 atoms, 15 k-points, 7 steps) on 16 vCPUs (AMD EPYC), summing to 11 min.", "r²SCAN+rVV10 single point, 11 runs: from 26 s (10 atoms, 704 k-points) to 2.9 min (60 atoms, 32 k-points, cell with vacuum) on 16 vCPUs, summing to 15 min.", "r²SCAN+rVV10 single point with band energies (30 atoms, 40 k-points, bands at 17 k-points, cell with vacuum): 80 s on 16 vCPUs (AMD EPYC).", "Together these used 9.3 vCPU-hours.", "These runs were for 6 cuts of its faces together."]}}